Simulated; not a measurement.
{"material": "amorphous Ti₆₂Pb₃₈ oxide", "family": "optical oxide films and glasses", "design": {"base": "Ti", "second": "Pb", "second_percent": 38, "third": null, "third_percent": 0, "fourth": null, "fourth_percent": 0}, "nominal_atomic_percent": {"O": 61.83, "Pb": 14.5, "Ti": 23.66}, "method": "One cell of this glass, which learned potentials quenched from the melt and DFT then relaxed. One cell's values scatter about the glass's. Springs kept the hot anions from pairing. So fast a quench leaves more disorder than a real glass has, and the composition may really crystallise or unmix. VASP then calculated the cells in r²SCAN+rVV10 at one k-point, without spin. A cell counts as relaxed if no force is over 0.15 eV/Å. A learned potential proposes how the ions follow a strain or a field, and directions in which it slides are pinned. That can leave one cell's modulus a fifth too high. The moduli are Voigt's averages, an upper bound. Neighbours are counted within 1.32 times the cation's usual distance to its three nearest anions, and their means are over the cations. The mean bond length averages each kind of bond's median. The formation energy is from the elements' crystals and molecules, whose runs had their own cutoff and k-meshes, with no correction. The electrons' responses are plain r²SCAN's. The spectrum is of independent electrons on a finer mesh, with the empty bands raised by HSE06's shift. Tauc's line is fitted where α is 30,000 to 200,000 per cm, and no gap is given where it ends well below the cells' lowest transitions. The index is at 633 nm, from ε∞ in a finite field, with that spectrum's dispersion.", "check_against_measurements": {"summary": "Against measurements on dense films and bulk glasses of oxides and oxynitrides, this method's mean error, and its root-mean-square error in a change, were: density 1% low and 5% (45 cases); Young's modulus 18% low and 21% (29 cases); index 1% high and 3% (34 cases); dielectric constant κ 3% low and 37% (76 cases); Tauc gap 13% low and 23% (31 cases, and 1 with no value). Over amorphous materials of all sorts, they were 1% high and 2% for 50 bond lengths, and 1% high and 13% for 53 coordination numbers. No formation energy or thermal conductivity was compared.", "properties": {"density": {"bar": "met", "least_change_taken_as_resolved": "12%"}, "Young's modulus": {"bar": "missed, with an error in a change of 21% (23% among films), against a bar of 11% and 64% for predicting no change", "least_change_taken_as_resolved": "26%"}, "refractive index": {"bar": "missed, with an error in a change of 4.1% among films, against a bar of 3.5% and 19% for predicting no change", "least_change_taken_as_resolved": "7%"}, "dielectric constant κ": {"bar": "missed, with an error in a change of 37% (45% among films), against a bar of 15% and 90% for predicting no change", "least_change_taken_as_resolved": "57%"}, "Tauc gap": {"bar": "missed, with an error in a change of 23%, against a bar of 9% and 39% for predicting no change", "least_change_taken_as_resolved": "26%"}, "mean bond length": {"bar": "missed, with an error in a change of 2.7% among films, against a bar of 2% and 22% for predicting no change", "least_change_taken_as_resolved": "4%"}, "mean coordination number": {"bar": "missed, with an error in a change of 13% (15% among films), against a bar of 10% and 69% for predicting no change", "least_change_taken_as_resolved": "17%"}}}, "atoms_in_the_cell": {"O": 63, "Pb": 15, "Ti": 24}, "density_g_per_cm3": 6.084, "youngs_modulus_gpa": 53.505, "mean_coordination": 5.615, "mean_bond_length_angstrom": 2.18, "formation_energy_ev_per_atom": -2.727, "static_dielectric_constant": 32.268, "refractive_index": 2.391, "tauc_gap_ev": 3.567, "bulk_modulus_gpa": 48.112, "shear_modulus_gpa": 20.35, "electronic_dielectric_constant": 5.36, "hse06_gap_between_levels_at_gamma_ev": 3.777, "failures": [], "structure_from_the_learned_potential": {"cubic_cell_side_angstrom": 11.259, "positions_angstrom": {"O": [[10.377, 4.562, 8.457], [4.527, 3.657, 0.422], [5.821, 9.46, 0.286], [5.969, 8.756, 4.796], [2.35, 4.637, 8.377], [1.747, 6.155, 2.263], [8.419, 1.251, 8.831], [2.157, 2.88, 1.832], [0.402, 10.695, 0.786], [3.436, 2.513, 9.172], [3.694, 3.562, 5.943], [2.741, 1.25, 6.632], [4.713, 5.635, 9.778], [3.618, 8.956, 9.882], [2.171, 8.789, 1.295], [3.384, 1.891, 3.904], [7.384, 8.022, 2.247], [8.503, 8.955, 10.808], [3.181, 11.02, 0.371], [3.419, 8.97, 6.538], [4.461, 10.217, 2.669], [9.787, 6.579, 3.183], [7.762, 10.933, 4.426], [7.873, 5.533, 9.285], [9.908, 0.833, 2.962], [5.262, 7.831, 8.122], [6.64, 10.088, 8.993], [9.13, 6.391, 0.4], [5.609, 0.707, 10.676], [4.53, 4.314, 3.369], [1.228, 10.523, 9.378], [0.79, 8.271, 10.318], [6.387, 3.505, 5.34], [2.97, 8.256, 3.945], [9.67, 10.149, 8.677], [0.887, 3.522, 6.013], [9.826, 7.27, 8.835], [0.731, 2.181, 8.377], [6.763, 10.9, 2.1], [4.301, 6.36, 5.565], [8.911, 8.625, 4.789], [5.458, 1.74, 7.148], [7.484, 6.831, 7.182], [6.309, 3.108, 9.501], [8.139, 3.833, 7.226], [4.489, 6.994, 1.585], [9.299, 9.807, 2.094], [5.129, 0.221, 4.98], [7.411, 2.807, 0.795], [11.071, 4.601, 0.543], [2.265, 4.696, 11.101], [10.353, 11.169, 5.633], [0.221, 4.214, 3.186], [5.553, 4.82, 7.423], [9.557, 5.628, 5.97], [7.307, 5.79, 4.279], [5.081, 1.591, 1.757], [10.47, 1.842, 0.306], [6.569, 7.349, 10.196], [9.1, 3.275, 4.528], [0.597, 8.611, 7.34], [8.503, 0.072, 0.12], [0.087, 9.527, 3.734]], "Pb": [[4.3, 0.483, 8.684], [1.306, 1.543, 10.548], [2.143, 10.745, 2.568], [7.684, 1.767, 3.256], [10.927, 8.167, 1.692], [0.688, 2.247, 4.079], [1.273, 10.091, 5.793], [3.009, 7.395, 8.145], [10.017, 1.928, 7.112], [5.926, 5.691, 0.707], [7.589, 9.07, 6.621], [0.535, 5.708, 9.803], [0.346, 5.705, 4.951], [9.356, 4.635, 2.036], [8.93, 3.092, 10.261]], "Ti": [[11.18, 9.122, 8.882], [6.238, 6.258, 8.434], [8.209, 7.302, 3.732], [8.537, 7.176, 10.258], [4.142, 1.683, 5.642], [2.993, 7.484, 2.267], [3.908, 2.861, 2.425], [4.904, 4.641, 5.173], [9.721, 10.388, 4.144], [4.997, 10.989, 1.056], [7.705, 9.514, 1.191], [4.245, 8.121, 5.232], [9.17, 5.689, 7.829], [3.561, 4.238, 9.912], [5.875, 2.413, 0.004], [6.401, 3.22, 7.691], [8.12, 4.443, 5.369], [5.557, 8.844, 9.787], [10.098, 0.297, 1.162], [8.263, 10.884, 9.605], [6.014, 10.404, 3.887], [1.999, 3.06, 7.421], [1.295, 4.524, 1.532], [2.103, 9.612, 10.752]]}}, "structure_relaxed_by_dft": {"cubic_cell_side_angstrom": 11.285, "positions_angstrom": {"O": [[10.368, 4.535, 8.483], [4.546, 3.678, 0.438], [5.842, 9.481, 0.269], [5.962, 8.779, 4.8], [2.34, 4.652, 8.42], [1.698, 6.204, 2.254], [8.461, 1.271, 8.883], [2.169, 2.894, 1.84], [0.385, 10.716, 0.782], [3.442, 2.529, 9.203], [3.694, 3.563, 5.972], [2.744, 1.25, 6.659], [4.74, 5.638, 9.803], [3.633, 8.958, 9.91], [2.18, 8.812, 1.294], [3.398, 1.914, 3.92], [7.426, 8.002, 2.211], [8.525, 8.948, 10.836], [3.203, 11.031, 0.366], [3.422, 8.99, 6.533], [4.47, 10.244, 2.675], [9.854, 6.607, 3.191], [7.75, 10.953, 4.443], [7.877, 5.542, 9.312], [9.918, 0.831, 2.978], [5.278, 7.847, 8.138], [6.67, 10.112, 8.997], [9.232, 6.389, 0.356], [5.632, 0.703, 10.713], [4.514, 4.335, 3.39], [1.256, 10.569, 9.409], [0.809, 8.302, 10.324], [6.395, 3.551, 5.329], [2.981, 8.258, 3.937], [9.702, 10.184, 8.719], [0.888, 3.52, 6.049], [9.835, 7.254, 8.83], [0.74, 2.183, 8.416], [6.771, 10.905, 2.1], [4.303, 6.373, 5.612], [8.926, 8.648, 4.788], [5.474, 1.76, 7.156], [7.484, 6.802, 7.184], [6.317, 3.103, 9.54], [8.139, 3.845, 7.226], [4.478, 6.99, 1.571], [9.305, 9.833, 2.102], [5.105, 0.205, 5.009], [7.421, 2.791, 0.824], [11.116, 4.544, 0.536], [2.289, 4.747, 11.147], [10.355, 11.204, 5.656], [0.226, 4.231, 3.19], [5.554, 4.81, 7.457], [9.585, 5.621, 5.985], [7.37, 5.824, 4.262], [5.083, 1.59, 1.764], [10.472, 1.827, 0.302], [6.594, 7.372, 10.2], [9.11, 3.294, 4.515], [0.618, 8.66, 7.37], [8.518, 0.041, 0.125], [0.074, 9.564, 3.753]], "Pb": [[4.303, 0.496, 8.711], [1.304, 1.546, 10.605], [2.175, 10.774, 2.596], [7.683, 1.772, 3.248], [10.97, 8.205, 1.662], [0.674, 2.256, 4.096], [1.267, 10.154, 5.816], [2.995, 7.411, 8.135], [10.062, 1.992, 7.137], [5.946, 5.701, 0.699], [7.618, 9.069, 6.643], [0.498, 5.73, 9.839], [0.326, 5.758, 4.922], [9.389, 4.647, 2.036], [8.956, 3.118, 10.309]], "Ti": [[11.249, 9.207, 8.912], [6.242, 6.263, 8.464], [8.265, 7.325, 3.714], [8.58, 7.18, 10.264], [4.145, 1.679, 5.66], [2.986, 7.491, 2.258], [3.921, 2.875, 2.434], [4.89, 4.645, 5.206], [9.744, 10.418, 4.159], [5.036, 11.012, 1.055], [7.729, 9.52, 1.184], [4.248, 8.129, 5.233], [9.174, 5.68, 7.84], [3.558, 4.26, 9.936], [5.884, 2.422, 0.02], [6.416, 3.228, 7.731], [8.132, 4.46, 5.365], [5.583, 8.864, 9.79], [10.112, 0.285, 1.175], [8.285, 10.92, 9.627], [6.02, 10.431, 3.909], [2.004, 3.066, 7.459], [1.308, 4.538, 1.528], [2.143, 9.635, 10.787]]}}, "run_times": ["melt and quench on the learned potential PET-MAD-S 1.6 (with VASP's single points, to correct its pressure), 6 runs (100 to 102 atoms): 4,233 to 8,040 s each on 4 vCPUs (AMD EPYC, Intel Xeon).", "r²SCAN+rVV10 relaxation in VASP, 6 runs (100 to 102 atoms): 534 to 1,602 s each on 16 vCPUs (AMD EPYC, Intel Xeon).", "r²SCAN response to a field in VASP, 4 runs (100 to 102 atoms): 1,250 to 3,125 s each on 16 vCPUs (AMD EPYC, Intel Xeon).", "r²SCAN response to a field in VASP (again, by damped steps, as the Born charges had missed their sum rule), 4 runs (100 to 102 atoms): 1,777 to 4,418 s each on 16 vCPUs (AMD EPYC, Intel Xeon).", "r²SCAN+rVV10 force constants in VASP, 4 runs (100 to 102 atoms): 792 to 1,994 s each on 16 vCPUs (AMD EPYC, Intel Xeon).", "r²SCAN+rVV10 elastic constants in VASP, 6 runs (100 to 102 atoms): 1,396 to 2,723 s each on 16 vCPUs (AMD EPYC, Intel Xeon).", "HSE06 levels in VASP, 4 runs (100 to 102 atoms): 339 to 917 s each on 16 vCPUs (AMD EPYC, Intel Xeon).", "r²SCAN optical spectrum in VASP, 4 runs (100 to 102 atoms): 781 to 1,678 s each on 16 vCPUs (AMD EPYC, Intel Xeon)."]}